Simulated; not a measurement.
{"formula": "Cs2CuMgCl5", "space_group": "Cmc2_1", "property": "orbital make-up of the electronic states", "method": {"name": "r²SCAN+rVV10, with Löwdin's projections of the states", "program": "our DFT code", "known_error": "In our tests on 61 crystals, our DFT code and VASP agreed within 0.05 eV on a centre and 1 point on a share nine times in ten, but another choice of orbitals often changes a share by 10 to 60% of itself, and typically moves a centre by 0.1 eV, or by 0.3 for an early metal's d and 0.7 for a metal's p."}, "notes": ["Our DFT code projects the states on free atoms' orbitals, made orthogonal by Löwdin's method, and our own script averages over energy, so counts and shares are approximate.", "A shell's centre is the mean energy of the middle 80% of its filled states, over all its element's atoms, and its marks are the means around their 10% and 90% points. Its count includes its share of the bonds, so a formally empty shell has one too.", "Energies are from the valence-band top, and states are counted down to −12 eV, or −17 for Cs 5p and Cl 3p. A shell may have gaps between its marks, so its centre is a mean and needn't be a level. Weight in a distant band can pull a mark far out, and the centre too.", "The shares of the highest filled and the lowest empty state are means over any states that are degenerate with them. Those within 0.3 eV can differ, since a flatter band nearby can outweigh that state.", "The empty d shell of Cs isn't projected on, so the other atoms' shares take in part of that weight.", "These states are calculated without spin–orbit coupling, which would split Cs 5p.", "The remaining notes are on the crystal's structure and ground state.", "r²SCAN binds monovalent Cu in halides too weakly against divalent Cu and the metal, by 0.3 to 0.5 eV for each Cu atom in our tests against measurement. So it makes the real CuCl, CuBr and CuI unstable, and halides with less Cu too stable.", "r²SCAN+rVV10 puts Cu's and Ag's filled d levels too high, so such a compound's gap is typically 1 to 2 eV too narrow, and can close."], "caution": "Some of these results are doubtful; see the notes after them.", "values": {"filled_shells": {"Cs 5p": {"electrons_per_atom": 6.0, "centre_eV": -8.58, "lower_mark_eV": -9.0, "upper_mark_eV": -7.9}, "Cu 3d": {"electrons_per_atom": 9.9, "centre_eV": -0.72, "lower_mark_eV": -2.6, "upper_mark_eV": -0.2}, "Cl 3p": {"electrons_per_atom": 5.7, "centre_eV": -3.97, "lower_mark_eV": -5.4, "upper_mark_eV": -2.8}}, "shares_within_0.3_eV_of_the_valence_band_top_percent": {"Cu 3d": 79, "Cl 3p": 18, "the rest": 2}, "shares_within_0.3_eV_of_the_conduction_band_bottom_percent": {"Cl 3p": 5, "Cu 3d": 1, "the rest": 94}, "shares_of_the_highest_filled_state_percent": {"Cu 3d": 78, "Cl 3p": 21, "the rest": 1}, "shares_of_the_lowest_empty_state_percent": {"Cl 3p": 3, "Cu 3d": 1, "the rest": 96}}, "structure": {"cell": {"a": 3.945, "b": 19.893, "c": 13.379}, "sites": [["Cs", "4a", 0, 0.1171, 0], ["Cs", "4a", 0, 0.1286, 0.3888], ["Cu", "4a", 0, 0.429, 0.2467], ["Mg", "4a", 0, 0.2099, 0.679], ["Cl", "4a", 0, 0.0837, 0.6579], ["Cl", "4a", 0, 0.286, 0.0564], ["Cl", "4a", 0, 0.3047, 0.3072], ["Cl", "4a", 0, 0.3302, 0.6936], ["Cl", "4a", 0, 0.4933, 0.382]], "relaxed_in": "r²SCAN+rVV10", "starting_structure": "a calculated one from the Alexandria database"}, "ground_state": {"method": "r²SCAN+rVV10", "program": "our DFT code", "energy_above_hull_meV_per_atom": 73, "magnetic_order": "none"}, "notes_on_the_results": {"notes": ["The highest energy at which Cs 5p holds most of the states is −7.97 eV, and the next band begins 1.90 eV above that.", "The rest of the states lies in shells that aren't named, such as most elements' outer s, or in no orbital, as between the atoms. At the conduction-band bottom it is so large that the named shells are a poor description. Most metals' empty p shells aren't projected on, so their neighbours' counts and shares take in part of that weight."]}, "run_times": {"this_property": ["Our DFT code, r²SCAN+rVV10 single point with density of states (18 atoms, 147 k-points, 980-point k-mesh for the density of states): 2.8 min on 16 vCPUs (Intel Xeon)."]}}